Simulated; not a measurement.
{"material": "amorphous SiO₂/largely crystalline HfO₂ with an oxide layer of 75% Nb and 25% Th", "family": "dipole layers between amorphous silica and largely crystalline hafnia", "design": {"dopant": "Nb", "codopant": "Th", "share": 25}, "added_cations_1e14_per_cm2": {"Nb": 5.44, "Th": 1.81}, "method": "Learned potentials made this structure. NEP89 quenched the two films, and PET-MAD relaxed them, and then, with every mass set to 25 u, melted the middle of the stack at 5000 K, held it at 3200 K for 4.5 ps, cooled it to 1400 K in 9 ps and then to 100 K, and relaxed it. r²SCAN at 500 eV (PAW, Γ point, dipole correction) then relaxed it for up to 12 steps, towards 0.12 eV/Å. Atoms tagged 0 stayed where the potentials put them, and those tagged 2 moved as one body. The undoped stacks' and crystalline oxides' values were calculated beforehand in the DFT code, with the same PAW files. A threshold shift is the vacuum step of a blank, which is the same stack with a layer of HfO₂, less this stack's.", "check_against_measurements": "This method missed its check: for six elements, differences between mean shifts were 0.32 V off, where 0.25 was allowed and predicting no change gives 0.44. That supports a large change's direction, and not its size. The other quantities are unchecked. No measured shift was compared for Nb. No measured shift was compared for Th.", "limits": "There is no silicon channel, gate metal or fixed charge, and the layer was put at the interface by hand. The potentials have no explicit long-range electrostatics. PET-MAD's energies favour large dipoles more than r²SCAN's do, so it probably exaggerates differences between layers. The slab's free faces can set its gap. The melt's height is fixed by an assumed volume for each oxide, which the added thickness mostly repeats.", "note": "This is one small glass. Its step scatters from glass to glass by 0.6 to 1.2 V, depending on the layer, so only the mean of many is a prediction. A state's shares are as the DFT code divides it among the atoms, and another division would give other shares.", "zero_of_the_shifts": "The blank only adds HfO₂ to HfO₂, which should shift nothing, yet its vacuum step lies 0.26 ± 0.05 V from that of the stack with no layer, for an unknown cause. So the zero of these shifts is unsure by about that much, and those from the blank were mostly more negative than the measured ones. This layer's mean shift is negative from the blank and positive from the stack with no layer, so the calculation doesn't show which way it moves a threshold.", "threshold_shift_of_all_cells_V": {"mean": -0.131, "standard_error": 0.058, "cells": 126, "mean_from_the_stack_with_no_layer": 0.15}, "r2SCAN": {"vacuum_step_hafnia_less_silica_eV": -0.091, "slab_gap_eV": 2.563, "highest_filled_state_shares": {"O": 0.96, "Si": 0.0, "Hf": 0.04, "Nb": 0.0, "Th": 0.0}, "lowest_empty_state_shares": {"O": 0.31, "Si": 0.01, "Hf": 0.03, "Nb": 0.65, "Th": 0.01}, "threshold_shift_V": -0.916, "largest_force_left_eV_per_angstrom": 0.118, "dopants": {"Nb": {"effective_coordination_number": 4.92, "oxygen_bond_angstrom": 1.942, "share_of_its_oxygens_on_Si": 0.32, "share_of_its_oxygens_on_Hf": 0.61}, "Th": {"effective_coordination_number": 5.53, "oxygen_bond_angstrom": 2.306, "share_of_its_oxygens_on_Si": 0.33, "share_of_its_oxygens_on_Hf": 0.42}}, "Si_O_Si_bridges": 41, "oxygens_on_one_Si": 14, "O_O_bonds": 0}, "structure_from_the_learned_potentials": {"cell_angstrom": [10.5, 10.5, 30.0], "elements": "O Si O Si O O O O O O Si O Si O O O O Si O Si O O O Si O O Si O O O O Si Si Si O O Si O Si O O O O O O O Si Si Si O Si O Si Si O Si O O O O Si O Si Si O O O O O O Si O O Hf O O Hf Hf Hf Hf O Hf O O Hf O Hf Hf Hf Hf O Hf O O O Hf O O Hf Hf O O O O O O O O O O O Hf Hf O O O O O Hf O Hf Hf O Hf Hf O O O Hf O O O O O O O Hf O O O O O O O O Nb O O Nb Nb Th O O Nb Nb O O Th O O O O O O O O O Nb O O O", "tags": "011100111010010010100100011001100000111000110001110100000111101111111011211212222112122221111221122112222122121211212221211211122221121111121211111111111111111111111111111", "positions_angstrom": [[3.092, 1.121, 7.676], [0.428, 8.262, 13.217], [5.479, 5.838, 9.623], [8.737, 3.581, 17.275], [2.183, 6.984, 5.884], [3.866, 6.94, 7.925], [1.569, 2.193, 9.676], [5.72, 6.514, 14.529], [3.223, 0.315, 11.891], [9.058, 6.115, 8.594], [3.454, 9.997, 10.508], [5.565, 9.463, 7.517], [1.804, 0.98, 8.641], [10.377, 6.858, 10.551], [3.583, 2.873, 5.862], [0.832, 9.074, 6.523], [0.539, 4.555, 9.408], [8.568, 6.41, 7.083], [2.131, 10.181, 9.579], [7.041, 9.083, 8.079], [3.903, 4.361, 8.159], [1.649, 7.688, 12.24], [1.005, 6.893, 8.196], [4.42, 4.039, 6.644], [9.868, 6.897, 6.194], [8.063, 2.731, 16.067], [6.272, 0.152, 10.404], [9.535, 0.22, 5.515], [8.294, 2.97, 8.144], [0.953, 3.358, 11.866], [4.752, 0.171, 9.82], [8.001, 0.454, 6.048], [0.483, 0.132, 6.25], [3.167, 1.306, 6.07], [6.786, 10.088, 5.31], [8.024, 4.979, 6.46], [3.001, 7.168, 11.543], [4.55, 4.168, 13.912], [6.64, 5.47, 10.674], [7.524, 7.674, 7.325], [7.779, 2.079, 5.869], [0.487, 0.898, 7.696], [6.972, 9.322, 9.704], [7.686, 6.698, 10.892], [7.997, 10.326, 7.577], [5.934, 3.531, 6.851], [3.774, 6.914, 6.281], [8.051, 2.748, 9.717], [4.954, 3.258, 15.207], [8.726, 5.169, 16.97], [7.532, 3.424, 6.793], [5.991, 5.203, 12.117], [3.947, 5.738, 9.032], [5.308, 9.598, 5.92], [4.627, 8.132, 5.569], [0.841, 7.464, 6.672], [4.285, 0.281, 5.503], [7.112, 1.472, 10.003], [4.305, 9.583, 14.145], [9.521, 2.536, 10.364], [0.501, 3.233, 10.334], [4.343, 5.45, 5.816], [0.052, 6.067, 9.185], [5.077, 5.575, 13.358], [7.358, 4.086, 10.286], [2.386, 8.511, 16.198], [3.29, 1.82, 13.774], [2.98, 6.014, 10.347], [0.544, 9.866, 13.335], [1.712, 0.873, 5.438], [9.15, 6.7, 11.586], [8.204, 7.64, 16.274], [3.762, 3.058, 22.684], [4.013, 7.78, 15.113], [6.041, 0.216, 12.029], [8.962, 8.304, 24.638], [5.094, 8.318, 18.331], [10.259, 3.053, 24.266], [2.348, 8.305, 23.165], [5.011, 3.053, 24.268], [6.482, 10.053, 22.876], [7.143, 9.997, 20.258], [5.224, 10.066, 19.942], [9.011, 6.552, 22.68], [10.372, 10.16, 20.77], [8.962, 1.306, 24.638], [10.259, 6.552, 24.266], [10.26, 10.052, 24.267], [7.596, 1.303, 23.163], [3.325, 6.306, 20.129], [2.763, 8.251, 21.049], [1.455, 3.018, 20.503], [5.648, 1.882, 14.654], [9.011, 10.052, 22.681], [3.713, 8.306, 24.642], [4.018, 4.964, 17.357], [1.347, 10.072, 19.428], [3.712, 4.81, 24.642], [2.346, 4.806, 23.167], [7.159, 6.442, 20.002], [5.242, 7.213, 20.065], [0.903, 4.803, 24.688], [3.712, 1.306, 24.641], [8.962, 4.805, 24.639], [1.234, 6.555, 22.877], [1.857, 2.369, 18.685], [9.012, 3.054, 22.68], [6.156, 8.302, 24.686], [2.468, 1.296, 21.1], [6.484, 3.053, 22.877], [7.827, 5.075, 14.585], [5.01, 10.052, 24.267], [9.464, 1.417, 15.639], [10.415, 0.177, 17.044], [6.155, 1.303, 24.689], [2.199, 4.853, 21.104], [1.233, 3.054, 22.879], [1.234, 10.055, 22.878], [7.597, 4.803, 23.163], [10.337, 1.762, 20.724], [2.346, 1.305, 23.167], [0.037, 6.425, 20.575], [9.38, 2.272, 13.705], [7.596, 8.304, 23.163], [3.266, 10.039, 20.444], [4.064, 4.603, 19.254], [3.694, 6.832, 18.086], [3.762, 10.054, 22.683], [5.01, 6.552, 24.266], [6.482, 6.553, 22.876], [3.762, 6.556, 22.682], [7.541, 4.753, 20.998], [7.498, 8.246, 21.062], [0.904, 8.304, 24.69], [7.623, 1.304, 21.025], [6.455, 6.204, 17.969], [8.69, 3.052, 20.551], [0.949, 1.895, 15.159], [10.3, 4.289, 20.383], [0.904, 1.303, 24.69], [7.08, 9.007, 18.382], [6.155, 4.802, 24.688], [0.012, 8.299, 21.189], [8.108, 3.163, 18.675], [2.475, 0.735, 16.788], [7.152, 6.161, 16.165], [3.155, 6.063, 15.627], [8.997, 6.687, 19.396], [4.704, 0.676, 13.401], [9.269, 4.212, 13.823], [0.957, 6.416, 16.449], [3.434, 9.44, 18.439], [10.249, 2.922, 17.099], [1.766, 2.602, 16.85], [8.849, 9.257, 17.389], [3.732, 8.433, 10.84], [8.24, 10.308, 15.999], [1.299, 1.433, 12.958], [3.893, 6.638, 12.848], [3.658, 3.041, 16.212], [9.439, 7.895, 12.614], [9.025, 10.099, 19.285], [5.412, 8.133, 16.376], [0.537, 7.464, 14.595], [9.312, 5.204, 12.221], [1.96, 4.499, 17.242], [5.713, 4.328, 16.235], [1.68, 9.739, 17.476], [0.139, 4.72, 14.834], [1.447, 6.562, 19.236], [0.04, 8.315, 17.47]]}, "structure_after_r2SCAN": {"cell_angstrom": [10.5, 10.5, 30.0], "elements": "O Si O Si O O O O O O Si O Si O O O O Si O Si O O O Si O O Si O O O O Si Si Si O O Si O Si O O O O O O O Si Si Si O Si O Si Si O Si O O O O Si O Si Si O O O O O O Si O O Hf O O Hf Hf Hf Hf O Hf O O Hf O Hf Hf Hf Hf O Hf O O O Hf O O Hf Hf O O O O O O O O O O O Hf Hf O O O O O Hf O Hf Hf O Hf Hf O O O Hf O O O O O O O Hf O O O O O O O O Nb O O Nb Nb Th O O Nb Nb O O Th O O O O O O O O O Nb O O O", "tags": "011100111010010010100100011001100000111000110001110100000111101111111011211212222112122221111221122112222122121211212221211211122221121111121211111111111111111111111111111", "positions_angstrom": [[3.092, 1.121, 7.676], [0.49, 8.097, 13.316], [5.483, 5.842, 9.632], [8.746, 3.091, 17.423], [2.183, 6.984, 5.884], [3.866, 6.94, 7.925], [1.558, 2.199, 9.669], [5.816, 6.284, 14.507], [3.237, 0.167, 11.941], [9.058, 6.115, 8.594], [3.455, 9.921, 10.516], [5.565, 9.463, 7.517], [1.804, 0.98, 8.641], [10.32, 6.897, 10.564], [3.583, 2.873, 5.862], [0.832, 9.074, 6.523], [0.517, 4.57, 9.529], [8.568, 6.41, 7.083], [2.142, 10.174, 9.576], [7.041, 9.083, 8.079], [3.903, 4.361, 8.159], [1.67, 7.603, 12.248], [1.005, 6.893, 8.196], [4.42, 4.039, 6.644], [9.868, 6.897, 6.194], [8.058, 2.128, 16.322], [6.272, 0.108, 10.403], [9.535, 0.22, 5.515], [8.294, 2.97, 8.144], [0.893, 3.214, 11.954], [4.747, 0.118, 9.834], [8.001, 0.454, 6.048], [0.483, 0.132, 6.25], [3.167, 1.306, 6.07], [6.786, 10.088, 5.31], [8.024, 4.979, 6.46], [3.028, 7.084, 11.571], [4.542, 3.983, 13.927], [6.621, 5.414, 10.699], [7.524, 7.674, 7.325], [7.779, 2.079, 5.869], [0.487, 0.898, 7.696], [6.984, 9.287, 9.699], [7.674, 6.614, 11.016], [7.997, 10.326, 7.577], [5.934, 3.531, 6.851], [3.774, 6.914, 6.281], [8.041, 2.716, 9.71], [4.975, 3.027, 15.187], [8.592, 4.662, 17.089], [7.532, 3.424, 6.793], [5.929, 5.014, 12.085], [3.947, 5.738, 9.032], [5.308, 9.598, 5.92], [4.627, 8.132, 5.569], [0.841, 7.464, 6.672], [4.285, 0.281, 5.503], [7.094, 1.44, 9.99], [4.45, 9.39, 14.221], [9.504, 2.499, 10.36], [0.484, 3.198, 10.396], [4.343, 5.45, 5.816], [0.042, 6.081, 9.218], [5.074, 5.393, 13.368], [7.356, 4.06, 10.248], [2.532, 8.276, 16.304], [3.347, 1.619, 13.869], [2.974, 5.958, 10.344], [0.568, 9.708, 13.472], [1.712, 0.873, 5.438], [9.166, 6.606, 11.668], [8.316, 7.201, 16.462], [3.851, 2.45, 22.875], [4.169, 7.571, 15.195], [6.077, 0.11, 12.022], [9.051, 7.696, 24.83], [5.165, 7.836, 18.515], [10.348, 2.445, 24.458], [2.437, 7.698, 23.357], [5.1, 2.446, 24.459], [6.572, 9.446, 23.068], [7.272, 9.389, 20.446], [5.343, 9.413, 20.187], [9.1, 5.944, 22.872], [10.524, 9.589, 20.955], [9.051, 0.698, 24.83], [10.348, 5.945, 24.458], [10.349, 9.444, 24.459], [7.685, 0.695, 23.354], [3.331, 5.753, 20.312], [2.846, 7.691, 21.21], [1.507, 2.456, 20.725], [5.739, 1.702, 14.598], [9.1, 9.444, 22.872], [3.802, 7.698, 24.833], [4.197, 4.652, 17.478], [1.465, 9.534, 19.59], [3.802, 4.202, 24.834], [2.436, 4.198, 23.358], [7.129, 5.823, 20.18], [5.269, 6.657, 20.212], [0.992, 4.196, 24.88], [3.802, 0.699, 24.832], [9.052, 4.197, 24.83], [1.323, 5.947, 23.069], [1.846, 2.09, 18.832], [9.102, 2.446, 22.871], [6.245, 7.695, 24.878], [2.519, 0.702, 21.274], [6.573, 2.445, 23.069], [7.979, 4.721, 14.626], [5.099, 9.445, 24.459], [9.562, 1.014, 15.752], [10.519, -0.172, 17.231], [6.244, 0.695, 24.88], [2.428, 4.179, 21.289], [1.322, 2.446, 23.07], [1.323, 9.448, 23.07], [7.686, 4.195, 23.354], [10.388, 1.179, 20.892], [2.435, 0.697, 23.358], [-0.055, 5.867, 20.76], [9.521, 2.069, 13.863], [7.685, 7.696, 23.355], [3.386, 9.474, 20.64], [4.248, 4.172, 19.318], [3.624, 6.442, 18.254], [3.851, 9.447, 22.874], [5.099, 5.945, 24.458], [6.572, 5.945, 23.067], [3.851, 5.948, 22.874], [7.588, 4.17, 21.2], [7.554, 7.61, 21.232], [0.994, 7.696, 24.882], [7.694, 0.717, 21.204], [6.379, 5.768, 18.052], [8.757, 2.464, 20.758], [1.075, 1.539, 15.306], [10.37, 3.736, 20.741], [0.994, 0.695, 24.882], [7.17, 8.573, 18.512], [6.244, 4.194, 24.88], [0.072, 7.724, 21.394], [8.247, 2.704, 18.88], [2.615, 0.474, 17.023], [7.206, 5.761, 16.258], [3.317, 5.84, 15.691], [8.951, 6.086, 19.528], [4.76, 0.484, 13.432], [9.454, 4.013, 13.815], [1.198, 6.15, 16.492], [3.578, 9.073, 18.581], [10.304, 2.591, 17.145], [1.846, 2.314, 16.991], [8.971, 8.831, 17.54], [3.734, 8.352, 10.834], [8.416, 9.84, 16.094], [1.341, 1.262, 13.074], [3.908, 6.493, 12.857], [3.768, 2.764, 16.269], [9.478, 7.747, 12.754], [9.164, 9.524, 19.481], [5.499, 7.723, 16.53], [0.706, 7.258, 14.65], [9.403, 5.104, 12.239], [2.101, 4.191, 17.304], [5.817, 4.059, 16.188], [1.82, 9.444, 17.635], [0.275, 4.504, 14.904], [1.444, 5.926, 19.533], [0.18, 7.92, 17.616]]}, "run_times": ["melt and quench of 2 cells with the learned potential PET-MAD, 64 runs (171 atoms): 2,318 to 5,538 s each on 4 vCPUs (AMD EPYC, Intel Xeon).", "r²SCAN relaxation, 128 runs (171 atoms): 137 to 704 s each on 16 vCPUs (AMD EPYC, Intel Xeon).", "HSE06 single point, 4 runs (171 atoms): 494 to 1,164 s each on 16 vCPUs (AMD EPYC, Intel Xeon)."]}